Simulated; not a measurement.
{"formula": "SrLa2O4", "space_group": "Fd-3m", "property": "band gap", "method": {"name": "HSE06, without phonons or spin–orbit coupling, but for the values that name the coupling", "program": "dft"}, "caution": "The crystal's structure or ground state is in some doubt; see the notes after the results.", "structure": {"origin_choice": 2, "cell": {"a": 10.322}, "sites": [["Sr", "8a", 0.125, 0.125, 0.125], ["La", "16d", 0.5, 0.5, 0.5], ["O", "32e", 0.264, 0.264, 0.264]], "relaxed_in": "r²SCAN", "starting_structure": "a calculated one from the Materials Project"}, "values": {"band_gap_eV": 5.14, "gap_type": "direct", "valence_top_at": "Γ", "conduction_bottom_at": "Γ", "least_direct_gap_eV": 5.14, "band_gap_with_spin_orbit_eV": 5.12}, "ground_state": {"method": "r²SCAN", "program": "dft", "energy_above_hull_meV_per_atom": 72, "band_gap_eV": 4.25, "magnetic_order": "none"}, "notes_on_the_results": {"notes": ["The gap with spin–orbit coupling is HSE06's, less the 0.02 eV that the coupling takes from the gap in r²SCAN on this structure.", "The remaining notes are on the crystal's structure and ground state.", "Another structure of this formula, one from the Materials Project in space group Pnma, lies 30 meV per atom below the crystal."], "on_the_method": {"known_error": "In our tests on crystals other than halides to which it gave 4 to 6 eV, HSE06 missed 14 measured band gaps by 0.4 eV on average, nearly always too narrow, and 28 edges of absorption by as much, either way."}}, "run_times": {"this_property": ["HSE06 single point with band energies (14 atoms, 3×3×3 k-mesh, bands at 2 k-points): 23 s on 16 vCPUs (AMD EPYC).", "r²SCAN+SOC single point with band energies (14 atoms, 4×4×4 k-mesh, with a search for the band edges): 29 s on 16 vCPUs (AMD EPYC).", "Together these used 14 vCPU-minutes.", "Of these, the runs added for a study of the band edges with spin–orbit coupling used 7.7 vCPU-minutes."]}}